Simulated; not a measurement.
{"formula": "BiMnO3", "space_group": "C2/c", "property": "vacancy", "of": {"defect": "O vacancy", "site": ["O", "8f", 0.0981, 0.173, 0.0813], "charge": 0}, "method": {"name": "r²SCAN+U (U = 1.7 eV on Mn) supercell, relaxed in a fixed cell", "program": "dft", "known_error": ""}, "notes": ["It is in a ferromagnetic supercell of 80 atoms that repeats every 11.1 Å.", "With a U, the energy of elemental O has a shift that is fitted to measured formation enthalpies.", "In the compound the chemical potential of O is at most its element's, and wherever it is lower, the vacancy costs less by as much.", "Only the neutral defect was calculated, though in a crystal with a gap a charged one may cost less.", "An element's sites are numbered in the order in which the structure lists them.", "The values leave out spin–orbit coupling.", "The remaining notes are on the crystal's structure and ground state.", "In our tests on oxides, the gap in r²SCAN with a U missed measured ones by 0.5 eV on average, and was about as often too wide as too narrow.", "r²SCAN+U can choose the wrong magnetic order, or give one to a crystal that really has none."], "values": {"formation_energy_with_its_atom_put_in_its_element_eV": 2.6, "element_as": "O₂'s fitted energy", "change_of_net_moment_muB": 2.0}, "structure": {"cell": {"a": 9.582, "b": 5.634, "c": 9.891, "beta": 110.74}, "sites": [["Bi", "8f", 0.1366, 0.2163, 0.626], ["Mn", "4c", 0.25, 0.25, 0], ["Mn", "4e", 0, 0.2131, 0.25], ["O", "8f", 0.0981, 0.173, 0.0813], ["O", "8f", 0.1465, 0.4323, 0.3685], ["O", "8f", 0.147, 0.0455, 0.8358]], "relaxed_in": "r²SCAN+U (U = 1.7 eV on Mn)", "starting_structure": "a calculated one from the Materials Project"}, "ground_state": {"method": "r²SCAN+U", "program": "dft", "energy_above_hull_meV_per_atom": 23, "magnetic_order": "ferromagnetic"}, "notes_on_the_results": {"notes": ["Of the sites that DFT relaxed, the cheapest is O1.", "Relaxing moves the nearest atoms: 2 Mn by 0.15 Å outwards on average; 1 Bi by 0.41 Å outwards. The distances that shorten by 0.4 Å or more, to under 3.6 Å, are 1 Bi–O from 2.85 to 2.45 Å, 1 Mn–O from 3.76 to 3.34 Å, 1 O–O from 4.02 to 3.36 Å and 1 O–O from 4.13 to 3.39 Å.", "The crystal's gap in r²SCAN+U is 0.31 eV, and the vacancy leaves no level deep in it, and no free electrons or holes. Its filled levels lie in the valence band or near it, so any electrons that it frees lie that low, which doesn't rule out a deep donor.", "Taken as a simple anion's, the vacancy frees two electrons. A U can hold them on single atoms, so relaxations were started with them on chosen atoms, and with none chosen. In the lowest, they go partly to 1 Mn at 4.4 Å and 1 Mn at 4.6 Å from the empty site. The moment within those atoms' spheres is 4.0 μB, against 3.4 in the crystal. Every start ended in that state. Other placements may be lower.", "One O lies 7.3 Å away, about as far as the supercell reaches, yet its bond to one Mn, which is 5.9 Å from the defect, goes from 2.20 to 2.02 Å. So the distortion may be that of the defect and its copies together, and a lone one's may differ. A learned potential (PET-OMat) gave DFT its first guesses, and found no other low minimum by pushing the atoms around this vacancy. Also relaxed: O3, 0.18 eV higher (its largest move is O's 0.36 Å and its shortest new contact is Bi–O at 2.29 Å); O2 from a pushed guess, 0.46 eV higher (its largest move is O's 0.55 Å, its shortest new contact is Bi–O at 2.45 Å and its highest filled level lies about 0.2 eV above the valence band); O2 from its first guess, 0.54 eV higher (its largest move is Bi's 0.49 Å, its shortest new contact is Bi–O at 2.32 Å and its highest filled level lies about 0.3 eV above the valence band)."]}, "run_times": {"this_property": ["The learned potential PET-OMat, relaxations of a supercell with a vacancy (79 atoms, 3 defect positions): 72 s on 16 vCPUs (AMD EPYC).", "r²SCAN+U relaxation in a fixed cell, 7 runs (79 atoms, 2×2×2 k-mesh, spin-polarised): from 93 s (5 steps) to 8.0 min (15 steps) on 16 vCPUs, summing to 24 min.", "r²SCAN+U relaxation in a fixed cell, 6 runs (2×2×2 k-mesh, spin-polarised): from 7 s (79 atoms, 7 steps) to 13 s (79 atoms, 18 steps) on one H100 GPU, summing to 56 s.", "r²SCAN+U single point (20 atoms, 32 k-points, spin-polarised): 14 s on 4 vCPUs (AMD EPYC 9R45).", "r²SCAN+U single point, 2 runs (spin-polarised): 14 s (20 atoms, 192 k-points) and 3.7 min (79 atoms, 48 k-points) on 16 vCPUs (AMD EPYC).", "Together these used 7.7 vCPU-hours and 56 s of an H100.", "Its runs, timed or not, include those on the perfect crystal, but not any shared ones behind its element's energy."]}}